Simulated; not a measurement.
{"formula": "BiAl2Te4", "space_group": "I4/m", "property": "magnetic ground state among collinear orders", "method": {"name": "r²SCAN+rVV10", "program": "dft", "known_error": "On insulators without a U in our tests, it told rightly whether a magnet has a net moment or is an antiferromagnet in 124 of 135, missed measured ordered moments by 0.4 μB on average, and gave an order to 9 of 22 that really have none. Its competing phases and elements may have used any of our builds. Put on one zero, their energies agreed within 0.13 meV per atom in nine of ten, but about one magnetic run in fifty ended in another state."}, "notes": ["The moments are spins alone, and a site's is that within a sphere whose radius is about 0.4 of its atom's shortest bond.", "The values with spin–orbit coupling rest on a further run, with no atom moved and the spins started along c. All the others leave it out.", "The ground state's two gaps alone don't show whether spin–orbit coupling has inverted the bands.", "Without spin–orbit coupling, the gap in r²SCAN+rVV10 of a compound of Pb, Bi or Po can be far wider than the real one, as it is in PbTe and Bi₂Te₃.", "With spin–orbit coupling a gap in r²SCAN+rVV10 is usually too narrow, unless the bands are inverted, so it needn't be nearer the real one than the gap without."], "caution": "Some of these results are doubtful; see the notes after them.", "structure": {"cell": {"a": 8.258, "c": 6.788}, "sites": [["Bi", "2a", 0, 0, 0], ["Al", "4d", 0, 0.5, 0.25], ["Te", "8h", 0.1828, 0.3371, 0]], "relaxed_in": "r²SCAN+rVV10", "starting_structure": "a calculated one from the Alexandria database"}, "values": {"magnetic_order": "antiferromagnetic", "kind_of_order_is_decided_in_this_method": true, "net_moment_μB_per_formula_unit": 0.0, "site_moments_μB": {"Bi": [0.44, -0.44]}, "with_spin_orbit": {"sizes_of_spin_moments_μB": {"Bi": 0.4}}, "without_it_on_the_same_k_points": {"sizes_of_spin_moments_μB": {"Bi": 0.44}}, "list_of_orders": [{"order": "the ground state's order (spins opposed in half of the Bi–Bi pairs at 6.75 Å and all at 6.79 Å)", "energy_meV_per_magnetic_atom": -6.5}, {"order": "spins opposed in half of the Bi–Bi pairs at 6.75 Å and none at 6.79 Å", "energy_meV_per_magnetic_atom": -5.5}, {"order": "parallel spins", "energy_meV_per_magnetic_atom": 0}, {"order": "spins opposed in all of the Bi–Bi pairs at 6.75 Å and none at 6.79 Å", "energy_meV_per_magnetic_atom": 0.7}]}, "ground_state": {"method": "r²SCAN+rVV10", "program": "dft", "energy_above_hull_meV_per_atom": 85}, "notes_on_the_results": {"notes": ["By their coarse meshes of k-points, the list's energies can be several meV off.", "The crystal lies 85 meV per atom above another structure of this formula, one built by analogy with a form of BiAl₂Se₄, in space group P4/nnc.", "Spins are opposed in half of the Bi–Bi pairs at 6.75 Å and in all at 6.79 Å. The spins form alternating (101) layers, 5.2 Å apart. With its spins parallel, the net moment is 1.00 μB per formula unit, which counts the spin outside the spheres too.", "This is the lowest state found from five collinear starts. The list's distances and energies, per Bi, are from rougher runs with fewer k-points, on the structure relaxed from parallel spins. With the full k-points, and relaxed only where that promised a gain, this state lies 6.4 meV per Bi below parallel spins. Relaxing this order promised next to no gain, so its structure is the one to which the parallel start relaxed. The list leaves out the state without moments, which lies at +273.", "By our own fit to the orders' energies, the couplings compete. So a non-collinear order, which this search leaves out, is likely to be lower."]}}